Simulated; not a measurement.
{"formula": "ErBiW2O9", "space_group": "Pnma", "property": "relaxed structure and ground state", "method": {"name": "RPBE", "program": "our DFT code", "in_general": "The crystal is relaxed with density functional theory in our DFT code, a plane-wave PAW code, using RPBE, a GGA functional, with spin. DFT starts from a learned potential's guess (PET-MAD or PET-OMat) where that lies near the starting structure, and from the starting structure too where the guess goes far. A few collinear magnetic orders are tried wherever a moment survives, and the relaxation keeps the starting symmetry unless such an order lowers it. All this is at 0 K, for perfectly ordered crystals, without zero-point energy, spin–orbit coupling, a Hubbard U or long-range dispersion forces.", "caveats": ["Holding 4f in the core can leave false steps in formation energy against La and Lu, which keep it in the valence. We haven't measured them in RPBE. A frozen 4f shell overstates the lanthanides' contraction. In our r²SCAN tests against measured cells, insulators' volumes were typically 2% too large with Pr or Nd and 1 to 2% too small with Dy to Tm, against 0.5% too large with Y, La or Lu.", "Spin–orbit coupling, which is left out, may narrow this gap. In our tests on 266 insulators with bismuth, pooled over methods from PBE and r²SCAN to hybrids and G₀W₀, it took 0.45 eV off the gap in the median, and up to 1.7.", "Our PAW files hold the 4f electrons of Er in the core, as those of a trivalent ion, so its 4f moments and levels are left out unless a method treats that shell by name."]}, "notes": ["Er is calculated as trivalent, with its 4f electrons held in the core, so their moment and levels are left out. Its PAW file is pslibrary's, regenerated by Quantum ESPRESSO 7.5's atomic code with an added f projector that was set by agreement with VASP.", "Holding 4f in the core can leave false steps in formation energy against La and Lu, which keep it in the valence. We haven't measured them in RPBE. A frozen 4f shell overstates the lanthanides' contraction. In our r²SCAN tests against measured cells, insulators' volumes were typically 2% too large with Pr or Nd and 1 to 2% too small with Dy to Tm, against 0.5% too large with Y, La or Lu."], "structure": {"cell": {"a": 32.643, "b": 5.743, "c": 4.03}, "sites": [["Er", "4c", 0.1685, 0.25, 0.2333], ["Bi", "4c", 0.0257, 0.25, 0.7918], ["W", "4c", 0.2931, 0.25, 0.2958], ["W", "4c", 0.4185, 0.25, 0.7878], ["O", "4c", 0.239, 0.25, 0.2252], ["O", "4c", 0.2966, 0.25, 0.7387], ["O", "4c", 0.4242, 0.25, 0.2323], ["O", "8d", 0.0305, 0.5227, 0.2305], ["O", "8d", 0.1151, 0.5042, 0.2317], ["O", "8d", 0.18, 0.0263, 0.7265]], "relaxed_in": "RPBE", "starting_structure": "a calculated one from the Materials Project", "before_relaxation": {"space_group": "Pnma", "cell": {"a": 32.713, "b": 5.749, "c": 3.916}, "sites": [["Er", "4c", 0.1672, 0.25, 0.2399], ["Bi", "4c", 0.0267, 0.25, 0.7732], ["W", "4c", 0.2934, 0.25, 0.2684], ["W", "4c", 0.42, 0.25, 0.7629], ["O", "4c", 0.2382, 0.25, 0.2359], ["O", "4c", 0.2977, 0.25, 0.7479], ["O", "4c", 0.4267, 0.25, 0.2486], ["O", "8d", 0.0294, 0.5198, 0.2442], ["O", "8d", 0.1143, 0.5002, 0.2429], ["O", "8d", 0.1787, 0.0309, 0.7379]]}}, "values": {"volume_Å3_per_atom": 14.53, "density_g_per_cm3": 7.81, "formation_energy_eV_per_atom": -2.184, "band_gap_eV": 3.0, "least_direct_gap_eV": 3.13, "magnetic_order_without_4f_moments": "none"}, "notes_on_the_results": {"notes": ["Relaxed ErBiW₂O₉: space group Pnma, 52 atoms in the primitive cell, 14.53 Å³ per atom, 7.81 g/cm³", "Neighbours: Er has 7 O at 2.27 to 2.44 Å [2 more O at 3.09 Å]. Bi has 6 O (2 at 2.25, 2 at 2.37 and 2 at 2.76 Å). W1 has 5 O (2 at 1.79, 2 at 1.84 and 1 at 2.25 Å) [WO₅ trigonal bipyramid]. W2 has 6 O (3 at 1.80, 2 at 2.13 and 1 at 2.25 Å) [WO₆ octahedron, uneven bonds, angles 76 to 103°]. O1 and O5 have 1 W at 1.79 to 1.80 Å and 1 Er at 2.27 to 2.30 Å. O2 and O3 have 2 W (1 at 1.79 to 1.80 and 1 at 2.25 Å) (169 to 173° apart). O4 has 1 W at 2.13 Å and 3 Bi (1 at 2.25, 1 at 2.37 and 1 at 2.76 Å). O6 has 1 W at 1.84 Å and 2 Er at 2.40 and 2.44 Å. The shortest Bi–W distance is 3.51 Å, Er–W 3.60 Å and Bi–Bi 3.73 Å.", "Formation energy: −2.184 eV per atom, from hcp Er (space group P6_3/mmc), rhombohedral Bi (space group R-3m), bcc W (space group Im-3m) and O₂ molecules.", "Magnetism: no moments survive from a start with parallel spins. Er's 4f moment is left out, since its 4f electrons are held in the core.", "Band gap (RPBE): 3.00 eV, indirect, from a point near k = (0.07, 0.37, 0.5) to a point near k = (0, 0, 0.4). The least direct gap is 3.13 eV, at a point near k = (0, 0, 0.44). Spin–orbit coupling, which is left out, may narrow this gap. In our tests on 266 insulators with bismuth, pooled over methods from PBE and r²SCAN to hybrids and G₀W₀, it took 0.45 eV off the gap in the median, and up to 1.7. Here k is in the reciprocal axes of the conventional cell."]}, "run_times": {"this_calculation": ["The learned potential PET-OMat, first guess at the structure, which DFT may not use (52 atoms): 13 s on 4 vCPUs (AMD EPYC).", "Our DFT code, RPBE single point, 2 runs (52 atoms): 20 s (56 k-points) and 45 s (20 k-points, spin-polarised) on 16 vCPUs (AMD EPYC).", "Our DFT code, RPBE relaxation (52 atoms, 20 k-points, 25 steps): 4.5 min on 16 vCPUs (AMD EPYC).", "Our DFT code, RPBE single point with band energies, 3 runs (52 atoms, 20 k-points): from 29 s (bands at 25 k-points) to 48 s (bands at 50 k-points) on 16 vCPUs (AMD EPYC), summing to 1.9 min.", "Together these used 2.0 vCPU-hours."]}}